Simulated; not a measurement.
{"fragment": "I", "formula": "I", "covered_by": "O*, 18 in the cell, or 11.7 a nm²", "face": "NbSi₂(10-12)", "about": "Part of a network of reactions for the thermal atomic layer deposition of NbSi2 on itself. The slab was cut from the crystal at rev-vdW-DF2's lattice (a = 4.810, c = 6.607 Å), and is 7.6 Å thick, with its lowest 52% of atoms held and Si outermost. In rev-vdW-DF2 it had the lowest surface energy, by only 1 to 3%, of 24 endings of 6 low-index faces that aren't polar, each in its smallest cell, at chemical potentials midway between those of the film's equilibria with its two neighbouring solids. In rev-vdW-DF2's tests of this slab with Cl, CO and an adatom, a finer k-mesh than the energies' moved an energy of adsorption by up to 0.006 eV (0.5%), a wider cell (where the site was the same) by 0.01 eV (1.0%), and more held layers by 0.03 eV (2.5%), where the percentages are of those energies' mean size.", "method": "Plane-wave PAW DFT in our DFT code. rev-vdW-DF2 made the structures and vibrations, from starts that learned potentials proposed, and r²SCAN+rVV10, optB88-vdW and RPBE are single points on those structures. optB88-vdW is close kin to rev-vdW-DF2, so their agreement shows little. RPBE has no dispersion, so it binds large fragments too weakly, to the slab and to each other. A star marks what is adsorbed. Energies are electronic, with no zero-point energy unless they say so. PET-MAD ran with D3 dispersion. The slab is Nb27Si60, with its lowest 45 atoms held, in a cell of 1.53 nm² by 25 Å, with a dipole correction. Its k-mesh is 2×2 shifted for structures and 3×3 shifted for energies, which are extrapolated from a Gaussian smearing of 0.2 eV. Each energy had a search for lower electronic states. rev-vdW-DF2's also tested for a magnet, and the other methods have spin only where it found one. In a bond or a structure the slab's atoms are marked (s) and the layer's (l), and z is from the slab's highest atom under the layer alone. Atoms count as bonded within 1.22 times the sum of their covalent radii plus 0.1 Å, and hollows of different stacking aren't told apart. Wavenumbers are with the slab held still, so by the reduced mass the stretch of a bond to one of its atoms is too low, by up to about half where that atom is much the lighter. The layer is held still too, so the stretch of a heavy atom's bond to one of its light atoms can be several times too low. The layer's copies are spectators, and whatever the equation names is added to them. Every structure has that same count, which stay whole on the slab but are arranged anew, and its energy is taken against the layer alone, as its own search arranged it, which needn't be the lowest way. What is added can squeeze the spectators into the rest of a small cell, which can cost more than on a wide face at this coverage. Only a metal atom that is added, bare or in a complex, may bond to spectators, and not if one of its ligands is their like. Any other bond to one counts as another species, and so as another step. Whether such a layer would form, or last at a process's temperature, isn't tested here.", "the_layer_alone_in_rev-vdW-DF2": {"copies_by_their_bonds": {"O to 2 Si": 6, "O to 2 Nb and 1 Si": 6, "O to 1 Nb and 1 Si": 3, "O to 1 Nb and 2 Si": 3}, "it_rebuilds_the_face": "It moves atoms of the slab by up to about 1.2 Å."}, "known_errors": ["Against 9 binding energies of H, O and small molecules on Ru, Rh and Ir, derived from measurements, the mean absolute error was 0.33 eV (29% of the mean size) in rev-vdW-DF2, 0.49 (43%) in r²SCAN+rVV10, 0.33 (29%) in optB88-vdW and 0.29 (25%) in RPBE. In rev-vdW-DF2, all of them were too strong. RPBE's error is mostly that of NH₃ and two alkanes, which it binds too weakly or not at all. In rev-vdW-DF2, 7 differences between them of over 0.2 eV (0.61 on average) were 25% off, and 100% had the right sign. So rev-vdW-DF2 missed our pass mark (0.2 eV and 25%, with differences under 50% off and 85% right in sign). Trends between faces are barely tested. No measured case had a halogen, a precursor or a large ligand, or was on Mo or a compound.", "That check is of clean faces. Among spectators only two values were checked, water's binding among O on Ru and CO's barrier to burning among O on Rh (with 0.44 of a layer, against the measured 0.5), and the mean absolute error was 0.18 eV (20% of the mean size) in rev-vdW-DF2, 0.33 (37%) in r²SCAN+rVV10, 0.18 (21%) in optB88-vdW and 0.27 (30%) in RPBE. These are too few for a pass.", "A lower arrangement may exist. A fragment that is no step's reactant has seldom had such a start.", "Of 161 random states and tops on covered faces, a search twice as long from another seed found one lower by over 0.1 eV for 29 (18%), by 1.12 eV at most, and only a higher one for 25. It found one for 1 of the 2 that had none.", "In 14 random cases with no spin in the narrower cells, VASP's r²SCAN+rVV10 gave the saddles' heights over their two ends within 0.008 eV of this program's on average (1.0% of their mean size), and 0.04 eV at worst."], "search": "The learned potential PET-MAD relaxed 118 starts, and then 64 changes to the lowest. Some were set aside, as one of the slab's atoms left its site (1 start). Another learned potential relaxed the lowest again. DFT relaxed 5 of the proposed structures.", "reaction": "I(g) → I*", "its_energy_eV": {"covered": {"rev-vdW-DF2": -2.08, "r²SCAN+rVV10": -2.07, "optB88-vdW": -2.13, "RPBE": -1.52, "range": "0.61 eV, 31% of their mean size (0.06 eV without RPBE)", "signs": "agree"}, "clean": {"rev-vdW-DF2": -2.82, "r²SCAN+rVV10": -2.89, "optB88-vdW": -2.77, "RPBE": -2.25}}, "rise_from_the_clean_face_eV": {"rev-vdW-DF2": 0.73, "r²SCAN+rVV10": 0.82, "optB88-vdW": 0.64, "RPBE": 0.73, "range": "0.18 eV, 25% of their mean size (0.18 eV without RPBE)", "signs": "agree"}, "in_rev-vdW-DF2": {"bonded": "I to 1 Nb and 1 Si", "bonded_on_the_clean_face": "I to 1 Nb and 1 Si", "bonds_to_the_slab_Å": {"I1–Si(s)": [2.69], "I1–Nb(s)": [3.03]}, "bader_charge_e": -0.3, "work_function_eV": {"the_layer_alone": 5.6, "with_it": 5.5}, "wavenumbers_cm-1": "48 60 113", "to_the_nearest_spectators_Å": ["I1–O(l) 3.26", "I1–O(l) 3.75", "I1–O(l) 3.76"], "structure_Å": "I1 0.00 0.00 1.73; Nb(s) -0.84 -0.72 -1.09; Si(s) 0.08 1.73 -0.32; O(l) -1.01 2.84 0.49; O(l) 0.45 -3.61 0.86; O(l) 3.64 -0.09 0.81"}, "notes_on_the_results": {"doubts": ["I*, with the layer, moves an atom of the slab by about 1.78 Å, so it doesn't simply lie on the face as that was cut."]}, "run_times": ["a search for a fragment's layers with the learned potential PET-MAD (123 atoms): 10,681 s on 16 vCPUs (AMD EPYC).", "anneals by molecular dynamics, and relaxations with a learned potential, and not DFT (105 atoms): 36 s on one shared H100.", "relaxations with a learned potential, and not DFT, 2 runs (105 to 106 atoms): 2 s each on one shared H100.", "rev-vdW-DF2 relaxation of a slab in our DFT code, 9 runs (105 to 106 atoms): 90 to 546 s each on 16 vCPUs (AMD EPYC, Intel Xeon).", "rev-vdW-DF2 single point on a slab in our DFT code, with a search for lower electronic states, 5 runs (105 to 106 atoms): 66 to 557 s each on 16 vCPUs (AMD EPYC, Intel Xeon).", "a search for a fragment's poses with the learned potential PET-MAD (88 atoms): 99 s on 16 vCPUs (AMD EPYC).", "a search for a fragment's poses among spectators with the learned potential PET-MAD (106 atoms): 573 s on 16 vCPUs (AMD EPYC).", "r²SCAN+rVV10 single point on a slab in our DFT code, with a search for lower electronic states, 2 runs (105 to 106 atoms): 327 to 387 s each on 16 vCPUs (Intel Xeon).", "optB88-vdW single point on a slab in our DFT code, with a search for lower electronic states, 2 runs (105 to 106 atoms): 54 to 121 s each on 16 vCPUs (AMD EPYC, Intel Xeon).", "RPBE single point on a slab in our DFT code, with a search for lower electronic states, 2 runs (105 to 106 atoms): 51 to 82 s each on 16 vCPUs (Intel Xeon).", "rev-vdW-DF2 force constants of an adsorbate by finite differences in our DFT code (106 atoms): 174 s on 16 vCPUs (Intel Xeon)."]}